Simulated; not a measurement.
{"formula": "MgAs4", "space_group": "P4_12_12", "property": "point defect", "of": {"defect": "Te on As's site", "site": ["As", "8b", 0.0205, 0.9007, 0.1251]}, "method": {"name": "r²SCAN supercell at one k-point, searched from several starting structures in PBEsol, corrected for its size, and set against HSE06's band edges", "program": "VASP 6.6.1, with our DFT code for the band edges and the permittivity, and pydefect 0.10.1 for the correction"}, "notes": ["Charges from +1 to −1 were calculated, in a supercell of 80 atoms whose images lie 10.9 Å apart. There, at one mean-value k-point, away from Γ, VASP relaxed eleven defect structures with PBEsol, and then, with r²SCAN, the best at each charge that the defect held. A relaxation stops, often at its first step in the second functional, once it is predicted to gain under 4 meV more in the first or 8 meV in the second, and that gain is counted. One that runs out of steps may have up to 50 meV left. The size correction (after Kumagai and Oba) uses a static permittivity of 12.5 to 15.4 by axis. Of two sites it is on the one that is lowest at a charge of +1, by 0.34 eV in PBEsol. Its other charges were started only there, and on another site its levels may differ.", "The remaining notes are on the crystal's structure and ground state.", "The gap in r²SCAN is typically 20 to 30% too narrow, by our tests."], "caution": "Some of these results are doubtful; see the notes after them.", "structure": {"cell": {"a": 5.435, "c": 15.895}, "sites": [["Mg", "4a", 0.1974, 0.1974, 0], ["As", "8b", 0.0205, 0.9007, 0.1251], ["As", "8b", 0.0692, 0.676, 0.7975]], "relaxed_in": "r²SCAN", "starting_structure": "a measured one from the Crystallography Open Database"}, "values": {"host_band_gap_eV": 1.47, "stable_charges": [1, 0], "further_charges_may_be_stable": true, "transition_levels": [{"charges": "+1/0", "above_valence_band_eV": 1.26, "below_conduction_band_eV": 0.21, "kind": "probably a shallow donor"}], "formation_energy_with_fermi_level_at_valence_band_top_eV": {"+1": 0.3, "0": 1.57}, "formation_energy_with_fermi_level_in_mid_gap_eV": 1.04, "growth_for_these_energies": {"favours_the_defect": "most", "chemical_potentials_from_elements_at_0_K_eV": {"Te": -0.6, "As": 0.0}, "in_equilibrium_with": ["elemental As", "solid MgTe from the Materials Project"]}, "unpaired_electrons": {"+1": 0, "0": 1}}, "ground_state": {"method": "r²SCAN", "program": "our DFT code", "energy_above_hull_meV_per_atom": 0, "magnetic_order": "none"}, "notes_on_the_results": {"notes": ["Aligned by the mean electrostatic potential, HSE06's valence-band top lies 0.19 eV below r²SCAN's, and its conduction-band bottom 0.14 eV above r²SCAN's, whose gap is 1.14 eV with the supercell's settings. Unless it is said below, a deep level stays put while those edges move, so its depth changes by that edge's shift.", "At a charge of 0 the electron has a wide orbital made of the band's own states, so that electron's energy is counted from the conduction-band bottom, and moves with it from r²SCAN to HSE06.", "At a charge of +1, it has 2 As at 2.63 Å and 2 Mg at 2.93 Å, where As had 2 As at 2.43 Å and 2 Mg at 2.74 Å. At a charge of 0, with one unpaired electron and 33% of the atoms' spin on one As and one Te, it has 2 As at 2.65 to 2.70 Å and 2 Mg at 2.88 Å, where As had 2 As at 2.43 Å and 2 Mg at 2.74 Å.", "The following capture's numbers are only for information, and aren't settled, since a carrier has a wide orbital, which so small a cell confines. At a charge of 0 the defect can capture a hole from the valence-band top, which frees 1.27 eV. The atoms then move, by 1.9 amu^½ Å in mass-weighted distance, and give 0.10 eV to phonons, so the emission peaks at 1.17 eV. Of that relaxation, 0.03 eV is the correction for the cell's size, mostly for the ions' polarisation beyond it. The motion and its forces are only those within the cell. They relax too little within the cell for the phonons' energy to be told from noise, but by a classical estimate the band is 0.17 eV wide at half its height at 300 K. As it came, that energy is 22 meV, for a Huang–Rhys factor of 4.5, which is only for information. The two states' parabolas cross 3.5 eV up, which is the classical barrier to capture without light. Any error in HSE06's gap passes into these energies.", "At a charge of −1 the extra electrons spread widely from each of the search's usual starting structures that settled in PBEsol, whose conduction band lies too low. So four distorted starting structures were relaxed again at a k-point where that band lies 0.30 eV higher. The lowest structure that kept those electrons localised gave no such state back at the usual k-point, with its atoms held. A DX centre isn't ruled out.", "These further numbers aren't settled. A state at a charge of −1 isn't counted, since a carrier is too loosely held for this method to be trusted on its energy. If it is counted, then by r²SCAN's own states, at +1, 0 and −1, (0/−1) lies 0.02 eV below the conduction-band bottom. A carrier in a wide orbital is counted from its band edge there, and moves with it from r²SCAN to HSE06. The energy of so spread an electron depends on the cell. At its one k-point, the perfect crystal's lowest empty level lies 0.03 eV above the conduction-band bottom.", "The level (+1/0) is probably shallow, since nearly all of its depth is the correction for the cell's size. Only the nearest neighbours are listed, so longer bonds may be left out."], "on_the_method": {"known_error": "Twenty donors' levels were 0.15 eV from measured ones on average, but the seven deeper than 0.1 eV were 0.4 off and the worst 1.4; formation energies were 0.5 eV off for Schottky and Frenkel pairs, nearly all in halides, and a like calculation of neutral oxygen vacancies was 0.8 eV off."}}, "run_times": {"this_property": ["Our DFT code, r²SCAN single point (20 atoms, 18 k-points): 17 s on 4 vCPUs (Intel Xeon).", "Our DFT code, HSE06 single point with band energies (20 atoms, 36 k-points, bands at 3 k-points): 4.5 min on 16 vCPUs (Intel Xeon).", "Our DFT code, r²SCAN single point with band energies (20 atoms, 36 k-points, bands at 4 k-points): 36 s on 4 vCPUs (Intel Xeon).", "Our DFT code, r²SCAN DFPT Γ-point phonons, permittivity and Born charges with their ground state (20 atoms, 50 k-points, further k-points of its own for the field's response): 3.2 min on 16 vCPUs (AMD EPYC).", "pydefect, finite-size charge corrections, 14 runs: 2 to 3 s each on 4 vCPUs (AMD EPYC), summing to 30 s.", "Its runs, timed or not, include those on the perfect crystal, and any on an element, but not those behind its hull of competing phases."]}}